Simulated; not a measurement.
{"formula": "Ca2BN2Cl", "space_group": "R-3m", "property": "refractive index and optical absorption", "method": {"name": "r²SCAN by independent particles, moved to HSE06's gap, without excitons, local fields, phonons or spin–orbit coupling", "program": "dft", "known_error": "In our tests on 54 crystals with direct gaps over 1.2 eV, it missed the refractive index measured below the gap by 3% on average, while Abbe numbers were about a quarter too high, and absorption near the edge was often only half the measured."}, "notes": ["Local fields, which are strong in a molecule or a molecular ion, would lower the index most along its bonds, and can halve the birefringence.", "The onsets rest on HSE06's gap, which is too narrow in such halides, and leave out excitons, which lower a real edge and so take back part of that error. In our tests on five, that gap lay from 1.5 eV under the measured edge of absorption to 0.3 above it.", "The remaining notes are on the crystal's structure and ground state.", "The gap in r²SCAN is typically 20 to 30% too narrow, by our tests."], "structure": {"cell": {"a": 3.817, "c": 25.041}, "sites": [["Ca", "6c", 0, 0, 0.2477], ["B", "3a", 0, 0, 0], ["N", "6c", 0, 0, 0.0535], ["Cl", "3b", 0, 0, 0.5]], "relaxed_in": "r²SCAN", "starting_structure": "a calculated one from the Open Quantum Materials Database"}, "values": {"refractive_index_at_long_wavelengths": 1.84, "electronic_permittivity": 3.4, "refractive_index_at_589_nm": 1.88, "refractive_index_at_589_nm_by_polarisation": {"across c": 1.83, "along c": 1.99}, "birefringence_at_long_wavelengths": 0.147, "birefringence_at_589_nm": 0.165, "abbe_number": 32, "onset_of_direct_absorption_at_1_per_μm_eV": 5.24, "onset_above_band_gap_eV": 1.0, "onset_of_direct_absorption_at_10_per_μm_eV": 5.71, "direct_absorption_at_589_nm_per_μm": 0, "efficiency_of_an_ideal_solar_cell_0.5_μm_thick_by_direct_absorption_percent": 0.0}, "ground_state": {"method": "r²SCAN", "program": "dft", "energy_above_hull_meV_per_atom": 0, "magnetic_order": "none"}, "notes_on_the_results": {"notes": ["Every transition is moved up by 0.70 eV, which makes the least direct gap 4.58 eV, as in HSE06. The band gap in HSE06 is 4.25 eV, and without phonons nothing is absorbed between the two.", "The transition across r²SCAN's least direct gap, at Γ, is forbidden or nearly so: its Kane energy 2|p|²/m is under 0.01 eV. The first transition at that point whose mean Kane energy is 1 eV or more lies 1.61 eV higher.", "Direct absorption that is under 1 per μm, but can still matter in a thick piece, begins at the least direct gap of 4.58 eV.", "Some polarisation reaches 1 per μm at 5.18 eV, and at 5.41 eV all of them do, a spread of 0.23 eV. By axis, it is first reached at 5.41 eV across c and 5.18 eV along c.", "Up to 12 eV, the mean ε₂, smoothed by 0.1 eV, has peaks of 3.5 at 7.0 eV, 5.2 at 8.9 eV and 5.3 at 9.4 eV."]}, "run_times": {"this_property": ["HSE06 single point with band energies (6 atoms, 50 k-points, bands at 3 k-points): 13 s on 16 vCPUs (Intel Xeon).", "r²SCAN single point with independent-particle optics (6 atoms, 200 k-points, 52 bands, k·p interpolation between the k-points): 27 s on 4 vCPUs (Intel Xeon).", "r²SCAN single point with independent-particle optics (6 atoms, 200 k-points, 1 k-point for the optics, 23 empty bands): 8 s on 4 vCPUs (Intel Xeon).", "Together these used 5.8 vCPU-minutes."]}}